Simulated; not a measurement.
{"formula": "CuC2O2N2H10Cl2", "space_group": "P-1", "property": "phonon spectrum", "method": {"name": "harmonic phonons by finite displacements in r²SCAN+rVV10", "program": "The DFT code for the forces and phonopy 4.13 for the interpolation, with our own scripts for the force constants and sums", "known_error": "In our tests of r²SCAN on magnetic insulators, mostly with a U, the highest optical frequency at Γ, without any longitudinal shift, was typically 1% from the measured one and at worst 35% (17 crystals), and the entropy, which lacks the spins' part, up to 22% too low (4)."}, "notes": ["The force constants are from frozen waves at 12 distinct wavevectors, on a superlattice that is at least 11 Å across.", "The LO–TO splitting is from Born charges and ε∞ found by perturbation theory with PBEsol+U, on the crystal as relaxed in PBEsol+U, with a U of 7 eV on Cu, so the longitudinal modes and the highest frequency are less sure than the rest.", "The optical frequencies at Γ are without the shift of the longitudinal modes.", "The sums over the modes are given whether or not the crystal survives to each temperature, and leave out anharmonicity, thermal expansion and the spins' part.", "An instability between the calculated wavevectors could be missed, as could a weak one to a uniform strain.", "The Debye temperature is that of a Debye spectrum with the same mean frequency, and can lie far from the usual one, which rests on the sound waves.", "The dispersion's lines are in the reciprocal axes of the conventional cell, and run from Γ up to the wave that doubles the primitive cell. A point with * is interpolated, which is least sure for the lowest branches, and can make a real mode imaginary. At ζ = 0 the longitudinal modes have their shift for that direction.", "Wavevectors q are in the reciprocal axes of the conventional cell.", "The remaining notes are on the crystal's structure and ground state.", "Without a U, the gap in r²SCAN+rVV10 of a compound with moments on an open d shell can be several times too narrow.", "r²SCAN+rVV10 can choose the wrong magnetic order, or give one to a crystal that really has none."], "caution": "Some of these results are doubtful; see the notes after them.", "structure": {"cell": {"a": 3.737, "b": 5.561, "c": 8.627, "alpha": 99.93, "beta": 98.71, "gamma": 90.98}, "sites": [["N", "2i", 0.0082, 0.1938, 0.8265], ["H", "2i", 0.0156, 0.6238, 0.1314], ["H", "2i", 0.1035, 0.2311, 0.5422], ["H", "2i", 0.1828, 0.5333, 0.3853], ["H", "2i", 0.2594, 0.1741, 0.7922], ["H", "2i", 0.3655, 0.7871, 0.537], ["Cu", "1a", 0, 0, 0], ["C", "2i", 0.1669, 0.7284, 0.4301], ["O", "2i", 0.2524, 0.8676, 0.3142], ["Cl", "2i", 0.4593, 0.2768, 0.1359]], "relaxed_in": "r²SCAN+rVV10", "starting_structure": "a measured one from the Crystallography Open Database"}, "values": {"has_imaginary_modes": false, "highest_frequency_cm-1": 3400, "optical_frequencies_at_gamma_cm-1": [89, 89, 93, 104, 114, 121, 152, 159, 163, 182, 186, 203, 218, 242, 253, 274, 277, 297, 303, 332, 577, 596, 649, 683, 898, 902, 1008, 1015, 1177, 1188, 1197, 1200, 1321, 1339, 1349, 1356, 1448, 1452, 1473, 1475, 1482, 1485, 1579, 1583, 3012, 3020, 3106, 3108, 3128, 3128, 3302, 3303, 3382, 3382], "highest_longitudinal_frequency_at_gamma_cm-1": 3400, "frequencies_at_zone_boundary_cm-1": {"q = (0, 0, 1/2)": [33, 48, 58, 62, 77, 96, 112, 114, 141, 146, 164, 167, 174, 175, 208, 222, 236, 251, 283, 287, 293, 299, 334, 576, 597, 649, 683, 898, 903, 1016, 1017, 1177, 1188, 1196, 1201, 1323, 1341, 1349, 1355, 1448, 1452, 1473, 1476, 1482, 1485, 1578, 1584, 3012, 3020, 3106, 3108, 3128, 3129, 3302, 3303, 3382, 3383], "q = (0, 1/2, 0)": [41, 68, 70, 84, 87, 99, 104, 114, 118, 151, 159, 170, 177, 183, 199, 218, 246, 254, 268, 275, 293, 314, 339, 573, 599, 653, 683, 898, 905, 1009, 1013, 1176, 1189, 1195, 1201, 1327, 1334, 1347, 1355, 1448, 1455, 1468, 1479, 1480, 1492, 1579, 1581, 3014, 3019, 3105, 3109, 3128, 3128, 3301, 3306, 3382, 3386], "q = (0, 1/2, 1/2)": [51, 60, 64, 74, 77, 86, 110, 112, 145, 149, 162, 167, 178, 183, 200, 220, 246, 251, 276, 283, 295, 304, 328, 582, 592, 654, 682, 900, 903, 1009, 1016, 1176, 1188, 1194, 1202, 1329, 1335, 1347, 1356, 1449, 1453, 1468, 1479, 1481, 1493, 1578, 1581, 3013, 3019, 3105, 3109, 3128, 3129, 3301, 3306, 3383, 3384], "q = (1/2, 1/2, 1/2)": [56, 72, 84, 91, 96, 118, 127, 138, 152, 153, 164, 171, 187, 198, 199, 219, 250, 260, 282, 288, 294, 301, 336, 569, 589, 649, 672, 907, 910, 1007, 1011, 1172, 1184, 1193, 1197, 1325, 1339, 1360, 1363, 1451, 1453, 1471, 1475, 1490, 1496, 1601, 1621, 3014, 3017, 3103, 3109, 3129, 3130, 3304, 3310, 3380, 3380], "q = (1/2, 0, 1/2)": [59, 85, 96, 99, 117, 121, 136, 144, 145, 159, 166, 169, 181, 186, 201, 219, 246, 263, 272, 282, 292, 313, 340, 565, 591, 648, 682, 906, 911, 1008, 1010, 1175, 1183, 1192, 1198, 1320, 1340, 1354, 1359, 1445, 1457, 1470, 1471, 1490, 1500, 1598, 1609, 3015, 3017, 3104, 3107, 3128, 3130, 3305, 3306, 3380, 3381], "q = (1/2, 0, 0)": [63, 83, 88, 98, 118, 124, 130, 144, 151, 160, 162, 169, 180, 194, 210, 214, 247, 254, 280, 288, 296, 311, 327, 571, 586, 648, 682, 906, 910, 1007, 1011, 1174, 1182, 1191, 1198, 1320, 1341, 1353, 1360, 1445, 1457, 1470, 1471, 1491, 1500, 1598, 1609, 3015, 3017, 3104, 3107, 3128, 3130, 3305, 3306, 3380, 3381], "q = (1/2, 1/2, 0)": [69, 83, 85, 95, 102, 106, 128, 135, 151, 152, 168, 174, 183, 192, 204, 217, 246, 259, 282, 286, 301, 302, 333, 567, 591, 649, 673, 905, 911, 1009, 1010, 1172, 1181, 1192, 1199, 1323, 1343, 1359, 1362, 1451, 1453, 1471, 1475, 1490, 1496, 1602, 1619, 3014, 3017, 3103, 3109, 3129, 3130, 3304, 3308, 3379, 3380]}, "dispersion_cm-1": {"(ζ, 0, 0)": {"ζ = 0": [0, 0, 0, 89, 90, 104, 109, 114, 121, 152, 159, 163, 184, 186, 211, 218, 242, 254, 274, 285, 303, 304, 333, 577, 596, 649, 685, 898, 906, 1008, 1015, 1177, 1188, 1197, 1200, 1321, 1339, 1349, 1356, 1449, 1452, 1473, 1475, 1482, 1485, 1579, 1585, 3012, 3020, 3106, 3108, 3128, 3129, 3302, 3305, 3382, 3389], "ζ = 1/4": [46, 50, 76, 99, 108, 117, 129, 134, 136, 149, 160, 172, 181, 192, 203, 218, 244, 256, 276, 286, 294, 308, 331, 574, 591, 648, 685, 902, 908, 1008, 1013, 1175, 1184, 1195, 1198, 1321, 1341, 1351, 1358, 1447, 1455, 1470, 1473, 1487, 1493, 1588, 1598, 3013, 3019, 3105, 3108, 3128, 3129, 3304, 3305, 3381, 3383], "ζ = 1/2": [63, 83, 88, 98, 118, 124, 130, 144, 151, 160, 162, 169, 180, 194, 210, 214, 247, 254, 280, 288, 296, 311, 327, 571, 586, 648, 682, 906, 910, 1007, 1011, 1174, 1182, 1191, 1198, 1320, 1341, 1353, 1360, 1445, 1457, 1470, 1471, 1491, 1500, 1598, 1609, 3015, 3017, 3104, 3107, 3128, 3130, 3305, 3306, 3380, 3381]}, "(0, ζ, 0)": {"ζ = 0": [0, 0, 0, 89, 90, 95, 104, 114, 123, 152, 160, 163, 186, 188, 217, 218, 242, 256, 274, 284, 303, 308, 333, 577, 597, 649, 685, 898, 905, 1009, 1015, 1177, 1188, 1197, 1200, 1322, 1339, 1349, 1356, 1449, 1452, 1473, 1475, 1482, 1485, 1579, 1583, 3012, 3020, 3106, 3108, 3128, 3129, 3302, 3308, 3382, 3391], "ζ = 1/4*": [28, 46, 56, 80, 89, 97, 104, 113, 119, 153, 158, 166, 182, 188, 208, 221, 242, 255, 271, 280, 297, 312, 336, 575, 598, 651, 684, 898, 905, 1009, 1014, 1177, 1189, 1196, 1201, 1324, 1338, 1348, 1356, 1449, 1453, 1470, 1476, 1483, 1489, 1579, 1582, 3013, 3020, 3105, 3108, 3128, 3129, 3301, 3307, 3382, 3389], "ζ = 1/2": [41, 68, 70, 84, 87, 99, 104, 114, 118, 151, 159, 170, 177, 183, 199, 218, 246, 254, 268, 275, 293, 314, 339, 573, 599, 653, 683, 898, 905, 1009, 1013, 1176, 1189, 1195, 1201, 1327, 1334, 1347, 1355, 1448, 1455, 1468, 1479, 1480, 1492, 1579, 1581, 3014, 3019, 3105, 3109, 3128, 3128, 3301, 3306, 3382, 3386]}, "(0, 0, ζ)": {"ζ = 0": [0, 0, 0, 89, 91, 94, 104, 114, 124, 152, 162, 163, 182, 186, 209, 218, 242, 253, 274, 282, 300, 303, 332, 577, 596, 649, 683, 898, 902, 1015, 1017, 1177, 1189, 1197, 1201, 1322, 1339, 1350, 1356, 1449, 1452, 1474, 1476, 1482, 1485, 1579, 1583, 3012, 3020, 3106, 3108, 3129, 3129, 3302, 3303, 3382, 3383], "ζ = 1/4*": [20, 30, 42, 72, 87, 98, 107, 114, 132, 151, 162, 165, 178, 181, 208, 219, 239, 251, 279, 283, 299, 300, 333, 576, 597, 649, 683, 898, 903, 1015, 1017, 1177, 1188, 1196, 1201, 1322, 1340, 1349, 1356, 1449, 1452, 1473, 1476, 1482, 1485, 1579, 1584, 3012, 3020, 3106, 3108, 3128, 3129, 3302, 3303, 3382, 3383], "ζ = 1/2": [33, 48, 58, 62, 77, 96, 112, 114, 141, 146, 164, 167, 174, 175, 208, 222, 236, 251, 283, 287, 293, 299, 334, 576, 597, 649, 683, 898, 903, 1016, 1017, 1177, 1188, 1196, 1201, 1323, 1341, 1349, 1355, 1448, 1452, 1473, 1476, 1482, 1485, 1578, 1584, 3012, 3020, 3106, 3108, 3128, 3129, 3302, 3303, 3382, 3383]}}, "density_of_states": {"bin_width_cm-1": 200, "percent_of_modes": [25, 15, 4, 4, 4, 10, 7, 13, 1, 0, 0, 0, 0, 0, 0, 11, 7]}, "mean_frequency_cm-1": 1131, "mean_frequency_by_element_cm-1": {"N": 663, "H": 1720, "Cu": 168, "C": 731, "O": 513, "Cl": 156}, "debye_temperature_of_the_mean_frequency_K": 2171, "widest_gap_cm-1": 1391, "branch_groups": [{"branches": 22, "range_cm-1": [0, 318], "kinetic_energy_percent": {"Cl": 27, "H": 19, "O": 16, "C": 14, "Cu": 12, "N": 12}}, {"branches": 1, "range_cm-1": [326, 340], "kinetic_energy_percent": {"Cu": 27, "C": 21, "H": 21, "N": 16, "O": 16}}, {"branches": 2, "range_cm-1": [565, 599], "kinetic_energy_percent": {"N": 50, "H": 28}}, {"branches": 1, "range_cm-1": [644, 655], "kinetic_energy_percent": {"H": 76, "N": 21}}, {"branches": 1, "range_cm-1": [672, 689], "kinetic_energy_percent": {"H": 73, "N": 22}}, {"branches": 2, "range_cm-1": [898, 911], "kinetic_energy_percent": {"N": 44, "O": 29, "C": 16, "H": 11}}, {"branches": 2, "range_cm-1": [1007, 1019], "kinetic_energy_percent": {"O": 52, "C": 30, "N": 14}}, {"branches": 4, "range_cm-1": [1172, 1202], "kinetic_energy_percent": {"H": 75, "C": 19}}, {"branches": 4, "range_cm-1": [1320, 1363], "kinetic_energy_percent": {"H": 84}}, {"branches": 2, "range_cm-1": [1445, 1457], "kinetic_energy_percent": {"H": 89}}, {"branches": 4, "range_cm-1": [1467, 1500], "kinetic_energy_percent": {"H": 96}}, {"branches": 2, "range_cm-1": [1578, 1621], "kinetic_energy_percent": {"H": 94}}, {"branches": 2, "range_cm-1": [3012, 3020], "kinetic_energy_percent": {"H": 98}}, {"branches": 2, "range_cm-1": [3103, 3109], "kinetic_energy_percent": {"H": 90}}, {"branches": 2, "range_cm-1": [3128, 3130], "kinetic_energy_percent": {"H": 90}}, {"branches": 2, "range_cm-1": [3301, 3312], "kinetic_energy_percent": {"H": 96}}, {"branches": 2, "range_cm-1": [3379, 3400], "kinetic_energy_percent": {"H": 91}}], "zero_point_energy_meV_per_atom": 210.4, "vibrational_free_energy_meV_per_atom": {"50 K": 210, "100 K": 209, "200 K": 201, "298 K": 189, "600 K": 131, "1000 K": 17}, "vibrational_entropy_J_per_K_mol_atoms": {"50 K": 1.4, "100 K": 4.3, "200 K": 9.6, "298 K": 13.6, "600 K": 22.9, "1000 K": 31.8}, "isochoric_heat_capacity_J_per_K_mol_atoms": {"50 K": 2.7, "100 K": 6.0, "200 K": 9.1, "298 K": 11.0, "600 K": 15.6, "1000 K": 19.2}, "isochoric_specific_heat_at_298_K_J_per_g_K": 0.917, "mean_on_site_force_constant_N_per_m": {"N": 756, "H": 244, "Cu": 168, "C": 832, "O": 424, "Cl": 61}, "rms_displacement_along_one_axis_at_298_K_Å": {"N": 0.137, "H": 0.227, "Cu": 0.135, "C": 0.154, "O": 0.148, "Cl": 0.141}, "rms_displacement_along_one_axis_at_0_K_Å": {"N": 0.067, "H": 0.15, "Cu": 0.052, "C": 0.077, "O": 0.071, "Cl": 0.062}, "rms_displacement_by_axis_at_298_K_Å": {"N": {"a": 0.141, "b": 0.136, "c": 0.132}, "H": {"a": 0.241, "b": 0.234, "c": 0.195}, "Cu": {"a": 0.143, "b": 0.131, "c": 0.131}, "C": {"a": 0.158, "b": 0.164, "c": 0.129}, "O": {"a": 0.146, "b": 0.161, "c": 0.133}, "Cl": {"a": 0.141, "b": 0.137, "c": 0.147}}}, "ground_state": {"method": "r²SCAN+rVV10", "program": "dft", "energy_above_hull_meV_per_atom": 370, "magnetic_order": "antiferromagnetic"}, "notes_on_the_results": {"notes": ["The zone's boundary is listed only where a wave doubles the cell. The softest mode there has 38% of its kinetic energy on Cu, 37% on Cl and 12% on N, and moves the atoms mostly along a.", "The displacements are rough, since they rest on long waves that slide layers, chains or molecules past one another.", "The forces are those of its calculated antiferromagnetic order at 0 K."]}, "run_times": {"this_property": ["r²SCAN+rVV10 single point, 387 runs (spin-polarised): from 12 s (38 atoms, 96 k-points) to 4.1 min (152 atoms, 24 k-points) on 16 vCPUs, summing to 8.4 h.", "PBEsol+U single point, 2 runs (38 atoms, 36 k-points, spin-polarised): 9 to 10 s each on 16 vCPUs (AMD EPYC).", "PBEsol+U search for the lowest filling of the orbitals (38 atoms, 12 k-points, spin-polarised, light settings): 22 s on 4 vCPUs (AMD EPYC).", "PBEsol+U relaxation, 3 runs (38 atoms, spin-polarised): from 13 s (32 k-points, 2 steps) to 41 s (36 k-points, 15 steps) on 16 vCPUs (AMD EPYC), summing to 74 s.", "PBEsol+U single point with band energies, 2 runs (38 atoms, 108 k-points, spin-polarised): 28 s (bands at 114 k-points) and 28 s (bands at 51 k-points) on 16 vCPUs (AMD EPYC).", "PBEsol+U DFPT permittivity and Born charges with their ground state (38 atoms, 48 k-points, further k-points of its own for the field's response, spin-polarised): 41 s on 16 vCPUs (AMD EPYC).", "phonopy, phonon spectrum and thermal properties from given force constants (19 atoms): 16 s on 4 vCPUs (AMD EPYC).", "phonopy, phonon density of states from given force constants (19 atoms): 8 s on 4 vCPUs (AMD EPYC).", "phonopy, phonon dispersion from given force constants (19 atoms): 2 s on 4 vCPUs (AMD EPYC).", "Together these used 136 vCPU-hours."]}}